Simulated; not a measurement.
{"formula": "Ag3ClF3", "space_group": "P-1", "property": "band gap", "method": {"name": "HSE06, without phonons or spin–orbit coupling", "program": "dft", "known_error": "We have no test on such magnets, and in our tests on 44 magnetic insulators of 3d metals HSE06 missed the measured gap by 0.7 eV on average."}, "notes": ["Coordinates of k are in the reciprocal axes of the conventional cell.", "The remaining notes are on the crystal's structure and ground state.", "r²SCAN can choose the wrong magnetic order, or give one to a crystal that really has none."], "caution": "The crystal's structure or ground state is in some doubt; see the notes after the results.", "values": {"band_gap_eV": 1.15, "gap_type": "indirect", "valence_top_at": "zone-boundary point k = (0, 0.5, 0.5)", "conduction_bottom_at": "zone-boundary point k = (0.5, 0.5, 0.5)", "least_direct_gap_eV": 1.24, "least_direct_gap_at": "zone-boundary point k = (0.5, 0.5, 0.5)", "sizes_of_the_largest_moments_within_atomic_spheres_μB": {"Ag": 0.48, "Cl": 0.12, "F": 0.1}}, "structure": {"cell": {"a": 3.506, "b": 6.337, "c": 10.969, "alpha": 84.48, "beta": 90.39, "gamma": 79.08}, "sites": [["Ag", "2i", 0.1447, 0.1942, 0.2702], ["Ag", "2i", 0.1792, 0.2006, 0.8901], ["Ag", "2i", 0.5804, 0.3053, 0.5873], ["Cl", "2i", 0.4298, 0.5149, 0.1955], ["F", "2i", -0.0719, 0.6852, 0.5583], ["F", "2i", 0.2308, 0.0669, 0.0972], ["F", "2i", 0.1818, 1.0649, 0.6824]], "relaxed_in": "r²SCAN", "starting_structure": "a calculated one from the Alexandria database"}, "ground_state": {"method": "r²SCAN", "program": "dft", "energy_above_hull_meV_per_atom": 16, "band_gap_eV": 0.29, "magnetic_order": "antiferromagnetic"}, "notes_on_the_results": {"notes": ["The remaining notes are on the crystal's structure and ground state.", "The crystal's relaxation moved far from the starting structure."]}, "run_times": {"this_property": ["HSE06 single point with band energies, 2 runs (14 atoms, 30 k-points, spin-polarised): 77 s (bands at 7 k-points) and 1.9 min (bands at 9 k-points) on 16 vCPUs (Intel Xeon)."]}}